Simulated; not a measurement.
{"material": "amorphous Ge₃₄Te₃₇Se₂₉", "nominal_atomic_percent": {"Ge": 34.0, "Se": 29.0, "Te": 37.0}, "how_its_cells_were_made": "A learned potential (a NEP) cooled 6 melts of about 100 atoms (starting temperature 1200 K) at 0.7 K/ps, under 0.3 GPa, and another, PET-MAD, annealed them. VASP, in r²SCAN+rVV10 without spin, then relaxed each glass's atoms and volume at 0 K. The melts were cooled under a load, which was chosen to bring six trial glasses near their measured densities. So fast a quench leaves more disorder than a real glass has, and the composition may really crystallise or unmix.", "cell": "Number 2 of 6. One cell's values scatter about the glass's.", "atoms_in_the_cell": {"Ge": 34, "Se": 29, "Te": 37}, "structure": {"method": "A learned potential's quench, last relaxed in r²SCAN+rVV10 by our DFT code.", "cubic_cell_side_angstrom": 14.624, "positions_angstrom": {"Ge": [[10.68, 11.64, 10.43], [2.48, 1.72, 13.53], [1.7, 14.32, 1.44], [6.44, 7.47, 12.4], [6.14, 0.81, 0.98], [3.27, 7.69, 0.05], [3.19, 4.34, 7.79], [7.82, 10.75, 12.65], [4.99, 13.75, 12.82], [11.18, 11.05, 13.92], [3.88, 10.25, 7.13], [7.37, 2.66, 7.82], [5.65, 7.08, 8.33], [5.44, 12.4, 9.76], [12.99, 4.79, 2.89], [2.91, 12.41, 2.71], [14.33, 7.38, 5.73], [12.76, 1.76, 12.41], [11.08, 0.38, 5.53], [1.1, 2.64, 10.37], [0.1, 1.6, 4.38], [4.82, 9.91, 3.68], [10.58, 7.51, 6.11], [10.42, 11.11, 6.16], [13.27, 12.74, 6.67], [6.69, 5.28, 0.23], [8.04, 1.11, 3.7], [9.77, 3.58, 1.45], [14.2, 9.01, 14.46], [1.18, 7.83, 7.94], [9.47, 3.5, 10.06], [8.17, 9.0, 4.53], [3.41, 12.36, 5.97], [12.71, 9.28, 8.39]], "Se": [[7.98, 7.2, 14.19], [7.96, 11.04, 5.68], [1.49, 3.66, 12.54], [10.41, 8.69, 8.18], [3.97, 8.49, 5.53], [9.62, 3.76, 7.72], [6.73, 8.88, 2.67], [8.8, 3.37, 3.65], [1.51, 11.89, 4.64], [5.62, 9.72, 12.58], [8.92, 10.97, 0.12], [14.02, 7.73, 9.58], [11.77, 12.93, 4.55], [8.71, 0.26, 5.8], [13.51, 9.66, 6.17], [5.17, 13.1, 0.42], [7.16, 3.04, 10.27], [12.91, 11.17, 9.79], [9.25, 9.77, 10.99], [3.24, 2.49, 9.31], [8.27, 6.93, 5.83], [1.94, 10.07, 8.49], [14.34, 14.51, 2.7], [2.88, 1.83, 1.28], [14.59, 0.63, 10.75], [7.26, 6.79, 10.32], [12.35, 5.95, 6.24], [11.15, 12.9, 12.36], [3.36, 10.2, 1.78]], "Te": [[5.96, 10.02, 8.72], [8.68, 14.33, 1.69], [5.8, 14.35, 8.08], [10.76, 5.93, 1.84], [3.09, 14.48, 7.41], [1.07, 4.42, 6.26], [0.02, 0.47, 6.81], [2.07, 3.61, 3.77], [7.31, 13.17, 11.56], [13.81, 9.89, 2.25], [13.59, 3.43, 0.65], [12.28, 2.65, 4.7], [14.12, 4.22, 9.15], [5.43, 1.11, 3.73], [4.62, 5.66, 13.19], [12.83, 12.2, 0.9], [0.22, 6.98, 3.0], [10.36, 1.41, 11.29], [10.73, 9.11, 4.02], [11.93, 8.68, 13.22], [1.16, 10.69, 13.26], [5.48, 4.68, 6.67], [8.14, 3.29, 14.07], [6.02, 4.96, 2.71], [2.58, 8.62, 12.15], [3.49, 6.06, 2.83], [5.31, 12.59, 4.08], [0.7, 6.65, 0.03], [11.76, 14.59, 8.1], [11.46, 1.64, 1.01], [3.04, 6.42, 9.38], [0.9, 14.26, 13.51], [9.43, 12.9, 8.55], [12.91, 4.54, 11.82], [10.47, 5.64, 11.23], [4.83, 1.69, 12.43], [3.27, 12.66, 11.2]]}}, "density": {"method": "The volume that VASP's r²SCAN+rVV10 gave after the learned potential's quench.", "known_error": "It was about 4% under the measured density in 32 chalcogenide glasses and films.", "g_per_cm3": 5.03}, "thermal_conductivity": {"method": "Calculated by the harmonic theory of Allen and Feldman, in r²SCAN+rVV10 without spin, by our plane-wave PAW DFT code. That relaxed the cell's atoms again at its volume, to 0.003 eV/Å, and found its force constants by perturbation theory, at 300 eV and Γ. They were interpolated to 4×4×4 wavevectors, with the long-ranged forces of the Born charges. A mode's diffusivity sums its couplings to the others by the heat flux, and we gave that sum's delta function a Gaussian's standard deviation of 0.33 meV, which is four spacings of the lower half of the modes. The modes have Bose–Einstein statistics, and the structure is frozen at every temperature. Anharmonicity, the long free paths of sound waves, any electrons' heat and a film's interfaces are left out.", "known_error": "It usually reads low, and it failed its check on changes. For about 35 chalcogenide glasses and films at room temperature, it gave a median of about 0.75 of the measured value, and 0.6 to 1.15 for eight in ten. Most bulk selenides read about 0.7, as did Ge₂Sb₂Te₅, the best-measured film, while one laboratory's films and two Te-rich glasses mostly read high. It followed the changes among bulk Ge–Ga–Se glasses, but among like tellurides it did worse than assuming none. Other temperatures are unchecked, and many such glasses soften or crystallise below 600 K.", "cautions": ["Some of these results are doubtful; see the notes after them."], "at_300_k_w_per_m_k": 0.145, "along_x_y_and_z_at_300_k_w_per_m_k": [0.16, 0.133, 0.142], "by_temperature_w_per_m_k": {"100 K": 0.134, "150 K": 0.141, "200 K": 0.143, "250 K": 0.144, "300 K": 0.145, "400 K": 0.146, "500 K": 0.146, "600 K": 0.146}, "notes_on_the_results": {"cautions": ["In this cell, some interpolated modes away from Γ are imaginary, and are left out."]}}, "dielectric_response": {"method": "Perturbation theory in r²SCAN+rVV10 by our DFT code, on one shifted k-point, with the ions' part from the harmonic modes at Γ. One soft mode can dominate that part in a cell.", "known_error": "These weren't checked against measurements, and defect levels in a quenched cell's gap can inflate them. In 99 chalcogenide cells the electronic constant was a median 6% above that of a method in VASP, and the static one 9%. In this cell, the program warned that the k-points may be too few for this response.", "electronic_dielectric_constant": 13.2, "static_dielectric_constant": 24.4, "mean_born_charges_e": {"Ge": 2.28, "Se": -1.83, "Te": -0.66}}, "run_times": ["r²SCAN+rVV10 relaxation, perturbation theory with a field and Allen–Feldman sums in our DFT code (100 atoms): 1,008 s on 16 vCPUs (AMD EPYC)."]}